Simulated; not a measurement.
{"fragment": "HfCp2", "formula": "HfC10H10", "abbreviations": {"Cp": "cyclopentadienyl, C5H5"}, "face": "HfSi(210)", "about": "Part of a network of reactions for the thermal atomic layer deposition of HfSi on itself. The slab was cut from the crystal at rev-vdW-DF2's lattice (a = 6.878, b = 3.778, c = 5.234 Å), and is 6.0 Å thick, with its lowest 42% of atoms held and Si outermost. In rev-vdW-DF2 it had the lowest surface energy of 39 endings of 9 low-index faces that aren't polar, each in its smallest cell, at chemical potentials midway between those of the film's equilibria with its two neighbouring solids. In rev-vdW-DF2's tests of this slab with Cl, CO and an adatom, a finer k-mesh than the energies' moved an energy of adsorption by up to 0.004 eV (0.2%), a wider cell (where the site was the same) by 0.009 eV (0.5%), and more held layers by 0.07 eV (4.1%), where the percentages are of those energies' mean size.", "method": "Plane-wave PAW DFT. rev-vdW-DF2 made the structures and vibrations, from starts that learned potentials proposed, and r²SCAN+rVV10, optB88-vdW and RPBE are single points on those structures. optB88-vdW is close kin to rev-vdW-DF2, so their agreement shows little, and RPBE has no dispersion, so it binds large fragments too weakly. A star marks what is adsorbed. Each fragment is alone in its cell on a clean face, where a film that grows is crowded and rough. Energies are electronic, with no zero-point energy unless they say so. The slab is Hf48Si48, with its lowest 40 atoms held, in a cell of 2.14 nm² by 25 Å, with a dipole correction. Its k-mesh is 2×2 shifted for structures and 2×2 shifted for energies, which are extrapolated from a Gaussian smearing of 0.2 eV. Each energy had a search for lower electronic states. rev-vdW-DF2's also tested for a magnet, and the other methods have spin only where it found one. Free molecules and solids were relaxed in rev-vdW-DF2 too, in cells and meshes of their own, and each method has one cutoff for them and the slab. Atoms count as bonded within 1.22 times the sum of their covalent radii plus 0.1 Å, and hollows of different stacking aren't told apart. Wavenumbers are with the slab held still, so by the reduced mass the stretch of a bond to one of its atoms is too low, by up to about half where that atom is much the lighter.", "search": "The learned potential PET-MAD relaxed 112 starts, which were made by docking it at random sites. It then tried 96 changes to the lowest. Another learned potential relaxed 144 more starts. DFT relaxed 4 of the proposed structures.", "known_errors": ["Against 9 binding energies of H, O and small molecules on Ru, Rh and Ir, derived from measurements, the mean absolute error was 0.33 eV (29% of the mean size) in rev-vdW-DF2, 0.49 (43%) in r²SCAN+rVV10, 0.33 (29%) in optB88-vdW and 0.29 (25%) in RPBE. In rev-vdW-DF2, all of them were too strong. RPBE's error is mostly that of NH₃ and two alkanes, which it binds too weakly or not at all. In rev-vdW-DF2, 7 differences between them of over 0.2 eV (0.61 on average) were 25% off, and 100% had the right sign. So rev-vdW-DF2 missed our pass mark (0.2 eV and 25%, with differences under 50% off and 85% right in sign). Trends between faces are barely tested. No measured case had a halogen, a precursor or a large ligand, or was on Mo or a compound.", "In all 26 whole reactions that were checked against tabulated enthalpies (of metal halides, carbonyls and RuO₄), all four methods put the way from the gaseous precursor to the film too far uphill, by a mean 1.6 to 1.9 eV a molecule (47% to 57% of the mean size). Their spread doesn't show this error, and how it's shared among the steps is unknown.", "A random 75 early fragments were searched again, about three times as hard and from another seed. In rev-vdW-DF2 that found a state over 0.1 eV lower (3% of a mean formation energy) in 6 of them, by at most 0.8 eV. The larger ones among them had had about 50 to 65 starts on PET-MAD, where later ones have 112."], "first_starts_that_became_something_else_on_PET-MAD": {"HfH(cyclo[CCHCHCHCH])(Cp)*": 1, "Hf([CH]1[CH][CH][CH]([CH]2[CH][CH][CH][CH]2)[CH]1)*": 1}, "formation_energy_eV": {"reaction": "Hf(solid) + 10 CH4(g) → HfCp2* + 15 H2(g)", "rev-vdW-DF2": 9.06, "r²SCAN+rVV10": 10.31, "optB88-vdW": 9.03, "RPBE": 12.03, "range": "3.00 eV, 30% of their mean size (1.28 eV without RPBE)", "signs": "agree"}, "in_rev-vdW-DF2": {"bonded": "Hf to 2 Hf and 2 Si; C to 1 Hf (×2); H to 1 Hf (×2)", "bonds_to_the_slab_Å": {"Hf1–Si(s)": [2.79, 2.81], "Hf1–Hf(s)": [3.37, 3.76], "C4–Hf(s)": [2.77], "H5–Hf(s)": [2.21], "C16–Hf(s)": [2.53], "H17–Hf(s)": [2.17]}, "own_bonds_Å": {"Hf1–C2": 2.54, "Hf1–C4": 2.54, "C2–C4": 1.43, "Hf1–C6": 2.56, "C4–C6": 1.43, "Hf1–C8": 2.6, "C6–C8": 1.41, "Hf1–C10": 2.52, "C2–C10": 1.42, "C8–C10": 1.42, "Hf1–C12": 2.6, "Hf1–C14": 2.55, "C12–C14": 1.4, "Hf1–C16": 2.48, "C14–C16": 1.44, "Hf1–C18": 2.52, "C16–C18": 1.44, "Hf1–C20": 2.59, "C12–C20": 1.43, "C18–C20": 1.4}, "bader_charge_e": 0.35, "bader_charges_e": {"Hf1": 1.63, "C2": -0.16, "C4": -0.26, "C6": -0.14, "C8": -0.1, "C10": -0.16, "C12": -0.12, "C14": -0.13, "C16": -0.35, "C18": -0.16, "C20": -0.12}, "work_function_eV": {"clean": 4.4, "with_it": 3.65}, "d_band_centre_of_the_bonded_atoms_when_clean_eV": 1.36, "largest_move_of_a_slab_atom_Å": 0.16, "wavenumbers_cm-1": "41 43 69 85 108 120 138 142 172 194 230 238 257 273 280 574 583 587 592 755 766 788 791 800 809 817 821 843 853 887 898 902 906 961 966 1033 1035 1046 1048 1061 1080 1120 1125 1198 1213 1314 1335 1362 1376 1403 1405 1417 1435 2659 2827 3013 3130 3134 3138 3140 3148 3153 3162", "poses_and_their_eV_above_it_on_the_structures_mesh": [["Hf to 2 Hf and 2 Si; C to 1 Hf (×2); H to 1 Hf (×2)", 0.0], ["Hf to 2 Hf and 2 Si; C to 1 Hf (×2); H to 1 Hf (×2)", 0.06], ["Hf to 2 Hf and 1 Si; C to 1 Hf (×2); H to 1 Hf (×2)", 0.09]], "structure_Å": "Hf1 0.00 0.00 1.96; C2 -2.51 0.25 2.29; H3 -3.27 -0.17 1.63; C4 -1.97 1.58 2.23; H5 -2.45 2.42 1.68; C6 -1.17 1.77 3.39; H7 -0.66 2.70 3.65; C8 -1.24 0.60 4.16; H9 -0.78 0.45 5.13; C10 -2.00 -0.37 3.45; H11 -2.24 -1.38 3.78; C12 1.02 -1.19 4.04; H13 0.37 -1.59 4.81; C14 1.44 -1.89 2.89; H15 1.22 -2.92 2.64; C16 2.26 -1.00 2.12; H17 3.12 -1.37 1.50; C18 2.35 0.24 2.84; H19 2.96 1.09 2.55; C20 1.58 0.12 4.00; H21 1.45 0.89 4.75; Si(s) -0.25 0.27 -0.82; Hf(s) -1.57 2.52 -0.34; Hf(s) 2.14 -1.08 -0.41; Si(s) -0.48 -2.04 0.12"}, "run_times": ["a search for a fragment's poses with the learned potential PET-MAD (117 atoms): 953 s on 16 vCPUs (AMD EPYC).", "relaxations with a learned potential, and not DFT (117 atoms): 42 s on one shared H100.", "rev-vdW-DF2 relaxation of a slab, 5 runs (96 to 117 atoms): 89 to 2,738 s each on 16 vCPUs (AMD EPYC, Intel Xeon).", "rev-vdW-DF2 single point on a slab, with a search for lower electronic states, 3 runs (96 to 117 atoms): 130 to 1,559 s each on 16 vCPUs (AMD EPYC, Intel Xeon).", "r²SCAN+rVV10 single point on a slab, with a search for lower electronic states, 2 runs (96 to 117 atoms): 327 to 505 s each on 16 vCPUs (Intel Xeon).", "optB88-vdW single point on a slab, with a search for lower electronic states, 2 runs (96 to 117 atoms): 127 to 138 s each on 16 vCPUs (AMD EPYC, Intel Xeon).", "RPBE single point on a slab, with a search for lower electronic states, 2 runs (96 to 117 atoms): 66 to 140 s each on 16 vCPUs (AMD EPYC, Intel Xeon).", "rev-vdW-DF2 force constants of an adsorbate by finite differences in the DFT code, 4 runs (117 atoms): 1,883 to 2,906 s each on 16 vCPUs (AMD EPYC, Intel Xeon)."]}